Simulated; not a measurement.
{"series": "The ions of B(OiPr)ₙ, in the gas", "what_changes": "the number of OiPr ligands, n", "about": "These values are gathered from the members' own records, and the series may have further members that aren't given here. A pair of members is compared in the methods that have both. The methods disagree on it if two put it in opposite orders, each by more than any stated margin, and it's otherwise too close to tell if one is within that margin. Signs are counted likewise. A percentage is null where the mean size is within the margin. Agreement between methods doesn't show that they're right.", "quantities": [{"quantity": "the vertical ionisation energy, in eV", "methods_and_checks": ["Single points in PySCF, in a triple-zeta basis with diffuse functions (quadruple zeta for CCSD(T)), on ωB97X-D3(BJ) structures, with a shared spin–orbit shift and, unless the value is vertical, zero-point energy. A member may never have been made. The check that follows covers only the members that are marked as within it. On 58 measured vertical ionisation energies of main-group molecules (all closed-shell, and mostly halides, hydrides and organics), ωB97M-V is off by a mean of 0.14 eV (1.3%), which passes the limit of 3% that was set beforehand, as do its trends."], "members": [{"member": "B(OiPr)", "ωB97M-V": 9.02, "PBE0-D3(BJ)": 8.74, "r²SCAN-D4": 8.59, "B2GP-PLYP-D3(BJ)": 8.78, "CCSD(T)": 8.99}, {"member": "B(OiPr)2", "ωB97M-V": 7.38, "PBE0-D3(BJ)": 7.57, "r²SCAN-D4": 7.59, "B2GP-PLYP-D3(BJ)": 7.44, "CCSD(T)": 7.48}, {"member": "B(OiPr)3", "ωB97M-V": 9.95, "PBE0-D3(BJ)": 9.49, "r²SCAN-D4": 9.08, "B2GP-PLYP-D3(BJ)": 9.91}], "agreement": {"margin": 0.05, "all methods": {"on_each_member's_sign": {"agree": 3, "disagree": 0}, "on_each_pair's_order": {"agree": 3, "disagree": 0}}, "PBE0-D3(BJ) against ωB97M-V": {"on_each_member's_sign": {"agree": 3, "disagree": 0}, "on_each_pair's_order": {"agree": 3, "disagree": 0}, "mean_difference": -0.183, "mean_absolute_difference_as_percent_of_the_mean_size": 3.5, "mean_absolute_difference_in_changes_between_members_as_percent_of_their_mean_size": 25.3}, "r²SCAN-D4 against ωB97M-V": {"on_each_member's_sign": {"agree": 3, "disagree": 0}, "on_each_pair's_order": {"agree": 3, "disagree": 0}, "mean_difference": -0.363, "mean_absolute_difference_as_percent_of_the_mean_size": 5.7, "mean_absolute_difference_in_changes_between_members_as_percent_of_their_mean_size": 42.0}, "B2GP-PLYP-D3(BJ) against ωB97M-V": {"on_each_member's_sign": {"agree": 3, "disagree": 0}, "on_each_pair's_order": {"agree": 3, "disagree": 0}, "mean_difference": -0.0733, "mean_absolute_difference_as_percent_of_the_mean_size": 1.3, "mean_absolute_difference_in_changes_between_members_as_percent_of_their_mean_size": 11.7}, "CCSD(T) against ωB97M-V": {"on_each_member's_sign": {"agree": 2, "disagree": 0}, "on_each_pair's_order": {"agree": 1, "disagree": 0}, "mean_difference": 0.035, "mean_absolute_difference_as_percent_of_the_mean_size": 0.8, "mean_absolute_difference_in_changes_between_members_as_percent_of_their_mean_size": 7.9}}}, {"quantity": "the adiabatic ionisation energy, in eV", "methods_and_checks": ["Single points in PySCF, in a triple-zeta basis with diffuse functions (quadruple zeta for CCSD(T)), on ωB97X-D3(BJ) structures, with a shared spin–orbit shift and, unless the value is vertical, zero-point energy. A member may never have been made. Each ion has the lowest form that any start reached. Other isomers weren't searched for, and may lie lower. The check that follows covers only the members that are marked as within it. On 34 measured adiabatic ionisation energies of main-group molecules (mostly small hydrides, halides and alkyls, and none of Ga, In, Sn or Zn), ωB97M-V is off by a mean of 0.16 eV (1.6%), which passes the limit of 3% that was set beforehand, as do its trends."], "members": [{"member": "B(OiPr)", "ωB97M-V": 8.64, "PBE0-D3(BJ)": 8.4, "r²SCAN-D4": 8.24, "B2GP-PLYP-D3(BJ)": 8.41, "CCSD(T)": 8.64}, {"member": "B(OiPr)2", "ωB97M-V": 5.36, "PBE0-D3(BJ)": 5.57, "r²SCAN-D4": 5.61, "B2GP-PLYP-D3(BJ)": 5.43, "CCSD(T)": 5.54}, {"member": "B(OiPr)3", "note": "B(OiPr)3⁺ has 1 stretched or broken C–H bond (2.23 Å) and 1 new O–H contact at a bonding distance (0.98 Å). So this value isn't comparable with an intact ion's.", "ωB97M-V": 8.8, "PBE0-D3(BJ)": 8.6, "r²SCAN-D4": 8.54, "B2GP-PLYP-D3(BJ)": 8.77}], "agreement": {"margin": 0.05, "all methods": {"on_each_member's_sign": {"agree": 3, "disagree": 0}, "on_each_pair's_order": {"agree": 3, "disagree": 0}}, "PBE0-D3(BJ) against ωB97M-V": {"on_each_member's_sign": {"agree": 3, "disagree": 0}, "on_each_pair's_order": {"agree": 3, "disagree": 0}, "mean_difference": -0.0767, "mean_absolute_difference_as_percent_of_the_mean_size": 2.9, "mean_absolute_difference_in_changes_between_members_as_percent_of_their_mean_size": 13.1}, "r²SCAN-D4 against ωB97M-V": {"on_each_member's_sign": {"agree": 3, "disagree": 0}, "on_each_pair's_order": {"agree": 3, "disagree": 0}, "mean_difference": -0.137, "mean_absolute_difference_as_percent_of_the_mean_size": 4.0, "mean_absolute_difference_in_changes_between_members_as_percent_of_their_mean_size": 18.9}, "B2GP-PLYP-D3(BJ) against ωB97M-V": {"on_each_member's_sign": {"agree": 3, "disagree": 0}, "on_each_pair's_order": {"agree": 3, "disagree": 0}, "mean_difference": -0.0633, "mean_absolute_difference_as_percent_of_the_mean_size": 1.4, "mean_absolute_difference_in_changes_between_members_as_percent_of_their_mean_size": 8.7}, "CCSD(T) against ωB97M-V": {"on_each_member's_sign": {"agree": 2, "disagree": 0}, "on_each_pair's_order": {"agree": 1, "disagree": 0}, "mean_difference": 0.09, "mean_absolute_difference_as_percent_of_the_mean_size": 1.3, "mean_absolute_difference_in_changes_between_members_as_percent_of_their_mean_size": 5.5}}}, {"quantity": "the peak of the total cross section for ionisation by electrons, in Å²", "methods_and_checks": ["The binary-encounter-Bethe (BEB) model, on PySCF's Hartree–Fock orbitals with its threshold moved to DFT's ionisation energy, or on G₀W₀'s levels from ωB97X-D3(BJ). Both have core potentials beyond Ne. On 13 measured peak cross sections of main-group molecules (etchants, CO2 and halides of Si, Ga, Ge and Sn), BEB on Hartree–Fock's levels is off by a mean of 1.54 Å² (20.6%), and it misses the limits that were set beforehand (20% in values, 50% in their differences, and 85% of those with the right sign). On those 13, BEB on G₀W₀'s levels is off by 22.7%, and misses the limits too. On 7 more (alcohols, oxides of nitrogen and C2H2), which are too few to judge, the two are off by 12.5% and 20.6%, or 16.1% and 19.5% with a rough value for SiMe4."], "members": [{"member": "B(OiPr)", "BEB on Hartree–Fock's levels": 10.6, "BEB on G₀W₀'s levels": 11.6}, {"member": "B(OiPr)2", "BEB on Hartree–Fock's levels": 19.9, "BEB on G₀W₀'s levels": 22.4}, {"member": "B(OiPr)3", "BEB on Hartree–Fock's levels": 29.2, "BEB on G₀W₀'s levels": 32.9}], "agreement": {"BEB on G₀W₀'s levels against BEB on Hartree–Fock's levels": {"on_each_member's_sign": {"agree": 3, "disagree": 0}, "on_each_pair's_order": {"agree": 3, "disagree": 0}, "mean_difference": 2.4, "mean_absolute_difference_as_percent_of_the_mean_size": 12.1, "mean_absolute_difference_in_changes_between_members_as_percent_of_their_mean_size": 14.5}}}, {"quantity": "the mean static electronic polarisability, in Å³", "methods_and_checks": ["ωB97M-V without its VV10 term, in PySCF, with all electrons in x2c-TZVPPall and diffuse functions. The polarisability is the electronic part alone, from the dipole in small static fields. The check that follows covers only the members that are marked as within it. On 16 measured polarisabilities (of hydrides, halides, three metallocenes and OsO4), ωB97M-V is off by a mean of 0.31 Å³ (3.6%), which passes the limit of 6% that was set beforehand, as do its trends."], "members": [{"member": "B(OiPr)", "ωB97M-V": 9.13}, {"member": "B(OiPr)2", "ωB97M-V": 15.6}, {"member": "B(OiPr)3", "ωB97M-V": 20.7}]}]}